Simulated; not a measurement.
{"material": "amorphous Sc₀.₈Al₀.₂O₁.₅ on Si", "family": "amorphous insulators on silicon, germanium and other cubic channels", "design": {"channel": "Si", "host": "Sc", "guest": "Al", "share": 0.2, "nitrogen": 0}, "what": "one periodic stack of amorphous Sc₀.₈Al₀.₂O₁.₅ and Si(001), with two interfaces", "formula": "Al10Sc40O91Si88", "method": "A stack is periodic, with two abrupt interfaces on Si(001), and has no native oxide, interlayer, hydrogen or fixed charge. The insulator has just enough extra anions to take the electrons of the faces' cut bonds. The insulator was melted and quenched between the faces by the learned potential PET-MAD, with every mass set to 25 u, under restraints that keep the channel whole, its back bonds free of anions, the anions apart and the film unpolarised. Then r²SCAN relaxed it for up to about eight steps at one k-point, with the channel's inner planes held, and lined up the two sides by the potentials at their atoms. The insulator's edges are medians over 6 cells of the glass alone, which PET-MAD quenched and r²SCAN relaxed. They are from PBE0 with 1/ε∞ of exact exchange, in one snapshot of PET-MAD's zero-point and 300 K vibrations. The channel's edges are HSE06's at r²SCAN's lattice, with the valence edge raised as spin–orbit coupling raises r²SCAN's. The code is our DFT code, but for the channel's lattice and spin–orbit shift and the glass's ε∞, which are VASP's.", "check_against_measurements": {"summary": "This method failed its check, against internal photoemission from one group on 12 channels and photoemission from seven groups on silicon. Between channels, a change in the insulator's conduction edge over the channel's valence edge was 0.68 eV off (root mean square), where 0.5 was allowed and predicting no change gives 0.70. A change of insulator was 0.69 eV off for electrons, against 0.64, and 0.87 for holes, against 0.92. Without silica, both were about twice as far off as predicting no change. Against internal photoemission, the conduction edges of insulators other than silica lay 0.5 eV too low on silicon, on average, and 0.5 eV too high on germanium. Barriers for holes were 0.7 eV too high on average, and Al₂O₃'s and HfO₂'s on silicon 0.9 to 2.3 eV too high. Nine of the alloy channels weren't compared, SiGe among them. The channel's gap, which the barrier for electrons subtracts, is unchecked, as are the density, the permittivity and the bonds.", "properties": {}}, "caveats": ["The potential feels no long-range field, and it sets where the ions near the interface end up, and so the interface's dipole. Melting eight pairs again in r²SCAN moved their mean barriers by up to 0.7 eV, and the standard errors leave that out.", "A stack has a gap if r²SCAN gives it over 0.3 eV at its one k-point. The others are averaged in, and the mean is unsound if they are the majority.", "By our own rule, a cell is partly crystallised if its cations' strongest Bragg peak is over half a perfect crystal's. Glassy ones have 0.15 to 0.4 of it, and some lie between.", "The hybrid's gaps of these glasses can miss those of real films by about 2 eV either way. Silica's is 9.9 eV against a measured 8.9 (Afanas'ev and Stesmans, 2000)."], "against_photoemission": "This very pair wasn't compared. In the check's Sc₂O₃ on Si, the insulator's conduction edge over the channel's valence edge is 0.33 eV below one group's measured value, and the barrier for holes is 0.51 eV above what follows from that group's gap of the insulator. This design may miss by another amount.", "this_stack": {"electron_barrier_ev": 1.948, "hole_barrier_ev": 2.972, "r2scan_gap_at_one_k_point_ev": 1.119}, "mean_of_all_stacks": {"electron_barrier_ev": 1.473, "hole_barrier_ev": 3.447, "percent_with_a_gap": 100.0}, "partly_crystallised": false, "strongest_bragg_peak_of_the_cations": 0.24, "mean_atom_of_the_channel_faces": {"bonds_to_insulator_anions": 2.0, "bonds_to_insulator_cations": 0.062, "bonds_along_the_face": 0.0, "share_with_under_four_bonds": 0.0}, "largest_force_left_ev_angstrom": 0.117, "quench_ps": 14.1, "structure_from_learned_potential": {"lattice_angstrom": [[10.88, 0.0, 0.0], [0.0, 10.88, 0.0], [0.0, 0.0, 30.414]], "sites_fractional": [["Si", 0.0267, 0.0158, 0.4465], ["Si", 0.2296, 0.2254, 0.4478], ["Si", 0.0321, 0.5154, 0.4531], ["Si", 0.2391, 0.7306, 0.4567], ["Si", 0.512, 0.0063, 0.4423], ["Si", 0.7264, 0.2228, 0.453], ["Si", 0.5104, 0.5285, 0.4479], ["Si", 0.7314, 0.7178, 0.4549], ["Si", 0.1262, 0.3733, 0.4038], ["Si", 0.3772, 0.1284, 0.4018], ["Si", 0.133, 0.8698, 0.4056], ["Si", 0.3761, 0.637, 0.4033], ["Si", 0.6216, 0.373, 0.4078], ["Si", 0.8762, 0.1264, 0.406], ["Si", 0.6343, 0.8663, 0.4045], ["Si", 0.8793, 0.6184, 0.4089], ["Si", 0.9975, 0.2521, 0.3589], ["Si", 0.2515, 0.9981, 0.3586], ["Si", 0.9992, 0.7485, 0.3609], ["Si", 0.2535, 0.5009, 0.3593], ["Si", 0.5012, 0.2544, 0.3583], ["Si", 0.7543, 0.999, 0.3596], ["Si", 0.5026, 0.7538, 0.3576], ["Si", 0.7512, 0.4974, 0.3614], ["Si", 0.125, 0.125, 0.313], ["Si", 0.375, 0.375, 0.313], ["Si", 0.125, 0.625, 0.313], ["Si", 0.375, 0.875, 0.313], ["Si", 0.625, 0.125, 0.313], ["Si", 0.875, 0.375, 0.313], ["Si", 0.625, 0.625, 0.313], ["Si", 0.875, 0.875, 0.313], ["Si", 0.0, 0.0, 0.2683], ["Si", 0.25, 0.25, 0.2683], ["Si", 0.0, 0.5, 0.2683], ["Si", 0.25, 0.75, 0.2683], ["Si", 0.5, 0.0, 0.2683], ["Si", 0.75, 0.25, 0.2683], ["Si", 0.5, 0.5, 0.2683], ["Si", 0.75, 0.75, 0.2683], ["Si", 0.125, 0.375, 0.2236], ["Si", 0.375, 0.125, 0.2236], ["Si", 0.125, 0.875, 0.2236], ["Si", 0.375, 0.625, 0.2236], ["Si", 0.625, 0.375, 0.2236], ["Si", 0.875, 0.125, 0.2236], ["Si", 0.625, 0.875, 0.2236], ["Si", 0.875, 0.625, 0.2236], ["Si", 0.0, 0.25, 0.1789], ["Si", 0.25, 0.0, 0.1789], ["Si", 0.0, 0.75, 0.1789], ["Si", 0.25, 0.5, 0.1789], ["Si", 0.5, 0.25, 0.1789], ["Si", 0.75, 0.0, 0.1789], ["Si", 0.5, 0.75, 0.1789], ["Si", 0.75, 0.5, 0.1789], ["Si", 0.125, 0.125, 0.1341], ["Si", 0.375, 0.375, 0.1341], ["Si", 0.125, 0.625, 0.1341], ["Si", 0.375, 0.875, 0.1341], ["Si", 0.625, 0.125, 0.1341], ["Si", 0.875, 0.375, 0.1341], ["Si", 0.625, 0.625, 0.1341], ["Si", 0.875, 0.875, 0.1341], ["Si", 0.0027, 0.9982, 0.0906], ["Si", 0.2439, 0.2577, 0.0888], ["Si", 0.9956, 0.5049, 0.0862], ["Si", 0.2497, 0.7503, 0.0882], ["Si", 0.4984, 0.0012, 0.0881], ["Si", 0.7449, 0.2556, 0.0904], ["Si", 0.4996, 0.5003, 0.0909], ["Si", 0.7471, 0.7524, 0.0885], ["Si", 0.1218, 0.3838, 0.04], ["Si", 0.3725, 0.1322, 0.0457], ["Si", 0.1252, 0.8756, 0.0428], ["Si", 0.3793, 0.6238, 0.0459], ["Si", 0.6199, 0.3778, 0.0446], ["Si", 0.874, 0.1294, 0.0507], ["Si", 0.6235, 0.877, 0.0423], ["Si", 0.8658, 0.6297, 0.0404], ["Si", 0.0005, 0.2359, 0.0018], ["Si", 0.2201, 0.0381, 0.0032], ["Si", 0.9747, 0.7784, 0.9982], ["Si", 0.2821, 0.4829, 0.9985], ["Si", 0.484, 0.2659, 0.9988], ["Si", 0.7727, 0.9939, 0.0038], ["Si", 0.5101, 0.7357, 0.9988], ["Si", 0.7128, 0.5222, 0.9971], ["Al", 0.487, 0.6607, 0.844], ["O", 0.4625, 0.9992, 0.6343], ["O", 0.8828, 0.9, 0.8786], ["O", 0.4343, 0.8018, 0.9606], ["O", 0.1332, 0.6243, 0.4617], ["Sc", 0.122, 0.9856, 0.8259], ["O", 0.0343, 0.2033, 0.5369], ["O", 0.4679, 0.2309, 0.625], ["O", 0.1096, 0.4894, 0.7705], ["O", 0.044, 0.8766, 0.5648], ["O", 0.6487, 0.4144, 0.784], ["Sc", 0.455, 0.9157, 0.8208], ["Sc", 0.8961, 0.4601, 0.6232], ["O", 0.106, 0.7705, 0.7314], ["O", 0.505, 0.7257, 0.5548], ["O", 0.1417, 0.1073, 0.4628], ["O", 0.2632, 0.8896, 0.7948], ["O", 0.7446, 0.4452, 0.9515], ["Sc", 0.6684, 0.4258, 0.7147], ["O", 0.0039, 0.4549, 0.5002], ["Sc", 0.7018, 0.6352, 0.7883], ["O", 0.2993, 0.6634, 0.7767], ["O", 0.1315, 0.5713, 0.8672], ["O", 0.912, 0.3134, 0.7755], ["O", 0.5397, 0.7478, 0.7992], ["O", 0.8857, 0.7611, 0.6944], ["O", 0.5691, 0.4731, 0.6629], ["Sc", 0.2478, 0.1651, 0.9048], ["O", 0.2857, 0.756, 0.5073], ["O", 0.6264, 0.6114, 0.4706], ["Al", 0.144, 0.7782, 0.5932], ["Sc", 0.8769, 0.1832, 0.5744], ["O", 0.549, 0.2159, 0.9538], ["O", 0.3037, 0.541, 0.6999], ["Sc", 0.9908, 0.5446, 0.8217], ["O", 0.3518, 0.3995, 0.7804], ["O", 0.5623, 0.9949, 0.5605], ["O", 0.6404, 0.3108, 0.8727], ["O", 0.696, 0.2416, 0.706], ["O", 0.0164, 0.7275, 0.9516], ["O", 0.1648, 0.8476, 0.882], ["Sc", 0.9376, 0.9411, 0.64], ["O", 0.4392, 0.9405, 0.4807], ["O", 0.639, 0.6325, 0.7265], ["O", 0.8044, 0.8456, 0.6067], ["Sc", 0.3429, 0.6088, 0.5573], ["Al", 0.452, 0.1065, 0.5853], ["O", 0.1607, 0.6223, 0.583], ["Sc", 0.6482, 0.6221, 0.5488], ["O", 0.0496, 0.3623, 0.6062], ["O", 0.1498, 0.321, 0.913], ["O", 0.9845, 0.9611, 0.4931], ["Sc", 0.7749, 0.9734, 0.8246], ["O", 0.7841, 0.3249, 0.6036], ["Al", 0.3612, 0.1963, 0.6666], ["O", 0.7505, 0.067, 0.9575], ["O", 0.5977, 0.7776, 0.6626], ["Sc", 0.4916, 0.396, 0.828], ["O", 0.6192, 0.103, 0.4657], ["O", 0.1562, 0.1422, 0.7882], ["Sc", 0.6406, 0.9379, 0.6249], ["O", 0.3491, 0.8217, 0.6967], ["Sc", 0.9905, 0.2733, 0.8899], ["O", 0.0506, 0.5518, 0.6707], ["Sc", 0.116, 0.3649, 0.5405], ["Sc", 0.9768, 0.4396, 0.7275], ["O", 0.4197, 0.1925, 0.7201], ["Sc", 0.9129, 0.0284, 0.919], ["O", 0.3092, 0.0626, 0.5585], ["O", 0.2627, 0.2879, 0.4948], ["O", 0.9636, 0.9794, 0.7923], ["O", 0.7716, 0.7525, 0.5057], ["O", 0.2578, 0.5471, 0.9522], ["Al", 0.6478, 0.1124, 0.5263], ["O", 0.1016, 0.1271, 0.9896], ["Sc", 0.4065, 0.8828, 0.541], ["Sc", 0.218, 0.4896, 0.6363], ["O", 0.0389, 0.2776, 0.7051], ["O", 0.0822, 0.8162, 0.6451], ["O", 0.042, 0.7398, 0.8183], ["Sc", 0.7479, 0.6699, 0.6625], ["Sc", 0.4154, 0.3524, 0.5283], ["O", 0.6187, 0.5697, 0.8504], ["Sc", 0.583, 0.1268, 0.7469], ["O", 0.3594, 0.0338, 0.8725], ["O", 0.5046, 0.9666, 0.7619], ["Sc", 0.2254, 0.7117, 0.8361], ["O", 0.6022, 0.996, 0.8531], ["Sc", 0.1053, 0.2088, 0.6501], ["O", 0.5321, 0.2162, 0.5472], ["Sc", 0.4523, 0.6272, 0.6746], ["Sc", 0.7677, 0.2895, 0.8148], ["Sc", 0.5991, 0.3607, 0.61], ["O", 0.4217, 0.4991, 0.4893], ["O", 0.7724, 0.5891, 0.6019], ["O", 0.2779, 0.0274, 0.9538], ["O", 0.8792, 0.5968, 0.7718], ["Sc", 0.9947, 0.7504, 0.8871], ["O", 0.7713, 0.0798, 0.6284], ["Sc", 0.7551, 0.5068, 0.8871], ["Al", 0.261, 0.7969, 0.7449], ["O", 0.0178, 0.0857, 0.608], ["Al", 0.7733, 0.1128, 0.6842], ["O", 0.2859, 0.4228, 0.566], ["O", 0.4842, 0.2015, 0.8065], ["O", 0.6683, 0.9962, 0.7015], ["O", 0.3755, 0.3659, 0.987], ["Al", 0.0394, 0.7088, 0.6838], ["O", 0.2477, 0.0721, 0.6626], ["O", 0.3976, 0.7778, 0.8664], ["O", 0.7398, 0.1244, 0.7888], ["O", 0.077, 0.101, 0.884], ["O", 0.7905, 0.0445, 0.5424], ["Sc", 0.9878, 0.1535, 0.7534], ["O", 0.7574, 0.8269, 0.7804], ["O", 0.3837, 0.54, 0.8528], ["Sc", 0.7254, 0.2456, 0.9325], ["O", 0.8324, 0.1593, 0.8821], ["O", 0.8865, 0.3988, 0.8584], ["O", 0.5501, 0.4706, 0.5615], ["Al", 0.2638, 0.5172, 0.7548], ["Sc", 0.1231, 0.0465, 0.5441], ["O", 0.3721, 0.2912, 0.8785], ["O", 0.7484, 0.2484, 0.5046], ["O", 0.6144, 0.6317, 0.9823], ["Sc", 0.5128, 0.1535, 0.8702], ["Sc", 0.6052, 0.8405, 0.7313], ["O", 0.2533, 0.3146, 0.6575], ["O", 0.8855, 0.9013, 0.9851], ["Sc", 0.2604, 0.4611, 0.8954], ["O", 0.372, 0.5933, 0.6212], ["O", 0.9236, 0.0601, 0.6979], ["Sc", 0.9404, 0.7945, 0.7648], ["Sc", 0.3213, 0.2224, 0.7735], ["O", 0.2917, 0.8438, 0.5994], ["O", 0.8645, 0.633, 0.8681], ["Sc", 0.8703, 0.881, 0.5401], ["Al", 0.3243, 0.9258, 0.6501], ["O", 0.8241, 0.4812, 0.6855], ["Sc", 0.3252, 0.8803, 0.915], ["O", 0.9245, 0.2542, 0.9549]]}, "structure_after_r2scan": {"lattice_angstrom": [[10.88, 0.0, 0.0], [0.0, 10.88, 0.0], [0.0, 0.0, 30.414]], "sites_fractional": [["Si", 0.0266, 0.0152, 0.4448], ["Si", 0.2306, 0.2248, 0.446], ["Si", 0.032, 0.5128, 0.4507], ["Si", 0.2384, 0.7281, 0.4542], ["Si", 0.5132, 0.0036, 0.4405], ["Si", 0.7257, 0.2198, 0.4521], ["Si", 0.508, 0.5257, 0.4469], ["Si", 0.7293, 0.715, 0.453], ["Si", 0.1271, 0.3717, 0.4025], ["Si", 0.3784, 0.1268, 0.4009], ["Si", 0.1322, 0.8684, 0.4047], ["Si", 0.3761, 0.6348, 0.4023], ["Si", 0.6199, 0.3701, 0.4077], ["Si", 0.8758, 0.1257, 0.4053], ["Si", 0.6343, 0.8638, 0.4033], ["Si", 0.8782, 0.6168, 0.4081], ["Si", 0.9975, 0.251, 0.3581], ["Si", 0.2507, 0.9973, 0.3581], ["Si", 0.9987, 0.7474, 0.3601], ["Si", 0.2529, 0.5004, 0.3584], ["Si", 0.501, 0.2532, 0.3575], ["Si", 0.7538, 0.9983, 0.3589], ["Si", 0.5017, 0.7525, 0.3568], ["Si", 0.7496, 0.4961, 0.3609], ["Si", 0.125, 0.125, 0.313], ["Si", 0.375, 0.375, 0.313], ["Si", 0.125, 0.625, 0.313], ["Si", 0.375, 0.875, 0.313], ["Si", 0.625, 0.125, 0.313], ["Si", 0.875, 0.375, 0.313], ["Si", 0.625, 0.625, 0.313], ["Si", 0.875, 0.875, 0.313], ["Si", 0.0, 0.0, 0.2683], ["Si", 0.25, 0.25, 0.2683], ["Si", 0.0, 0.5, 0.2683], ["Si", 0.25, 0.75, 0.2683], ["Si", 0.5, 0.0, 0.2683], ["Si", 0.75, 0.25, 0.2683], ["Si", 0.5, 0.5, 0.2683], ["Si", 0.75, 0.75, 0.2683], ["Si", 0.125, 0.375, 0.2236], ["Si", 0.375, 0.125, 0.2236], ["Si", 0.125, 0.875, 0.2236], ["Si", 0.375, 0.625, 0.2236], ["Si", 0.625, 0.375, 0.2236], ["Si", 0.875, 0.125, 0.2236], ["Si", 0.625, 0.875, 0.2236], ["Si", 0.875, 0.625, 0.2236], ["Si", 0.0, 0.25, 0.1789], ["Si", 0.25, 0.0, 0.1789], ["Si", 0.0, 0.75, 0.1789], ["Si", 0.25, 0.5, 0.1789], ["Si", 0.5, 0.25, 0.1789], ["Si", 0.75, 0.0, 0.1789], ["Si", 0.5, 0.75, 0.1789], ["Si", 0.75, 0.5, 0.1789], ["Si", 0.125, 0.125, 0.1341], ["Si", 0.375, 0.375, 0.1341], ["Si", 0.125, 0.625, 0.1341], ["Si", 0.375, 0.875, 0.1341], ["Si", 0.625, 0.125, 0.1341], ["Si", 0.875, 0.375, 0.1341], ["Si", 0.625, 0.625, 0.1341], ["Si", 0.875, 0.875, 0.1341], ["Si", 0.0032, 0.9977, 0.0902], ["Si", 0.245, 0.2563, 0.0884], ["Si", 0.9962, 0.504, 0.0859], ["Si", 0.2505, 0.7493, 0.0877], ["Si", 0.4991, 0.0, 0.0876], ["Si", 0.7457, 0.2545, 0.0899], ["Si", 0.4994, 0.4998, 0.0904], ["Si", 0.7473, 0.7516, 0.088], ["Si", 0.1219, 0.3812, 0.0393], ["Si", 0.3727, 0.1306, 0.0447], ["Si", 0.1246, 0.8738, 0.0418], ["Si", 0.3787, 0.6218, 0.0445], ["Si", 0.6186, 0.375, 0.0436], ["Si", 0.8735, 0.1271, 0.0495], ["Si", 0.6225, 0.8745, 0.0409], ["Si", 0.8653, 0.6276, 0.0394], ["Si", 0.0019, 0.2319, 0.0007], ["Si", 0.2205, 0.036, 0.0022], ["Si", 0.974, 0.7765, 0.9971], ["Si", 0.2814, 0.4795, 0.9976], ["Si", 0.4815, 0.2644, 0.9971], ["Si", 0.7728, 0.9914, 0.0027], ["Si", 0.511, 0.731, 0.9972], ["Si", 0.7117, 0.5193, 0.9964], ["Al", 0.4877, 0.6577, 0.8444], ["O", 0.4607, 0.9951, 0.6324], ["O", 0.8867, 0.8988, 0.8769], ["O", 0.4365, 0.7952, 0.9578], ["O", 0.1328, 0.6222, 0.4591], ["Sc", 0.123, 0.984, 0.8252], ["O", 0.0334, 0.2009, 0.5347], ["O", 0.4681, 0.2282, 0.6233], ["O", 0.1118, 0.4852, 0.7696], ["O", 0.0437, 0.8726, 0.563], ["O", 0.6502, 0.4081, 0.7843], ["Sc", 0.4543, 0.9118, 0.8195], ["Sc", 0.8955, 0.4578, 0.6222], ["O", 0.1033, 0.7676, 0.7294], ["O", 0.5026, 0.7215, 0.5534], ["O", 0.1413, 0.1076, 0.4593], ["O", 0.2623, 0.8873, 0.7927], ["O", 0.7457, 0.4412, 0.9505], ["Sc", 0.668, 0.4222, 0.7157], ["O", 0.0048, 0.4531, 0.4982], ["Sc", 0.706, 0.6334, 0.7904], ["O", 0.2995, 0.6615, 0.7741], ["O", 0.1304, 0.5695, 0.8662], ["O", 0.9114, 0.31, 0.7741], ["O", 0.5431, 0.7439, 0.7999], ["O", 0.8807, 0.7553, 0.693], ["O", 0.5754, 0.4804, 0.6627], ["Sc", 0.2487, 0.1622, 0.9048], ["O", 0.2844, 0.754, 0.505], ["O", 0.6242, 0.6093, 0.4684], ["Al", 0.1416, 0.775, 0.592], ["Sc", 0.8743, 0.1828, 0.5714], ["O", 0.5465, 0.2134, 0.9518], ["O", 0.3017, 0.5347, 0.698], ["Sc", 0.9919, 0.5395, 0.8203], ["O", 0.3551, 0.3961, 0.7784], ["O", 0.5627, 0.9906, 0.5592], ["O", 0.6415, 0.3048, 0.8717], ["O", 0.6897, 0.2384, 0.704], ["O", 0.0141, 0.7268, 0.9498], ["O", 0.1646, 0.8437, 0.8797], ["Sc", 0.9335, 0.9397, 0.6379], ["O", 0.4413, 0.9386, 0.4794], ["O", 0.645, 0.6286, 0.7282], ["O", 0.803, 0.8476, 0.6032], ["Sc", 0.3397, 0.6075, 0.5555], ["Al", 0.4515, 0.1032, 0.5835], ["O", 0.1593, 0.6192, 0.5816], ["Sc", 0.6473, 0.6196, 0.5483], ["O", 0.0481, 0.3595, 0.6046], ["O", 0.151, 0.3186, 0.9097], ["O", 0.9864, 0.9604, 0.4916], ["Sc", 0.7771, 0.9724, 0.8246], ["O", 0.783, 0.3238, 0.6019], ["Al", 0.36, 0.1917, 0.6648], ["O", 0.75, 0.0642, 0.9559], ["O", 0.5971, 0.7725, 0.6629], ["Sc", 0.4908, 0.3925, 0.8278], ["O", 0.6216, 0.0994, 0.4638], ["O", 0.1559, 0.1401, 0.7873], ["Sc", 0.6397, 0.9331, 0.6243], ["O", 0.3431, 0.8162, 0.6938], ["Sc", 0.9905, 0.2688, 0.889], ["O", 0.0481, 0.549, 0.669], ["Sc", 0.1164, 0.3622, 0.5385], ["Sc", 0.9781, 0.436, 0.7265], ["O", 0.4166, 0.1869, 0.7187], ["Sc", 0.9145, 0.0248, 0.9188], ["O", 0.3079, 0.0586, 0.5569], ["O", 0.2631, 0.2868, 0.4932], ["O", 0.9662, 0.9762, 0.7903], ["O", 0.7698, 0.7499, 0.5038], ["O", 0.2542, 0.5454, 0.9514], ["Al", 0.6466, 0.1074, 0.5251], ["O", 0.1039, 0.1257, 0.986], ["Sc", 0.4055, 0.8801, 0.5392], ["Sc", 0.2168, 0.4858, 0.6346], ["O", 0.042, 0.2747, 0.7043], ["O", 0.0764, 0.8125, 0.6432], ["O", 0.0429, 0.7341, 0.8163], ["Sc", 0.7414, 0.656, 0.6643], ["Sc", 0.4162, 0.3502, 0.5274], ["O", 0.6161, 0.5629, 0.8507], ["Sc", 0.581, 0.1214, 0.7458], ["O", 0.3581, 0.0308, 0.8709], ["O", 0.5051, 0.959, 0.76], ["Sc", 0.2265, 0.7074, 0.8343], ["O", 0.6022, 0.9936, 0.8507], ["Sc", 0.103, 0.2056, 0.6482], ["O", 0.5292, 0.2101, 0.5443], ["Sc", 0.4465, 0.6282, 0.6731], ["Sc", 0.7685, 0.2836, 0.8148], ["Sc", 0.5995, 0.3618, 0.6107], ["O", 0.4198, 0.4985, 0.4888], ["O", 0.7697, 0.5861, 0.6017], ["O", 0.2801, 0.0234, 0.9527], ["O", 0.8807, 0.5919, 0.7703], ["Sc", 0.9946, 0.7457, 0.8854], ["O", 0.7669, 0.0779, 0.6266], ["Sc", 0.756, 0.503, 0.8868], ["Al", 0.2583, 0.7948, 0.743], ["O", 0.015, 0.0831, 0.6053], ["Al", 0.77, 0.111, 0.6824], ["O", 0.2845, 0.4218, 0.5641], ["O", 0.4852, 0.1961, 0.8049], ["O", 0.6694, 0.9918, 0.7001], ["O", 0.3735, 0.3632, 0.9826], ["Al", 0.0345, 0.7058, 0.6822], ["O", 0.2458, 0.0684, 0.6599], ["O", 0.3962, 0.7754, 0.8649], ["O", 0.7417, 0.1201, 0.7866], ["O", 0.079, 0.0975, 0.883], ["O", 0.791, 0.0417, 0.5399], ["Sc", 0.9872, 0.1502, 0.752], ["O", 0.7599, 0.8245, 0.7805], ["O", 0.3807, 0.539, 0.8506], ["Sc", 0.7247, 0.2419, 0.9323], ["O", 0.8337, 0.1541, 0.8799], ["O", 0.8875, 0.3958, 0.8573], ["O", 0.5523, 0.4656, 0.5603], ["Al", 0.2654, 0.5136, 0.7535], ["Sc", 0.1199, 0.0427, 0.5436], ["O", 0.3731, 0.2887, 0.8758], ["O", 0.7483, 0.2453, 0.5039], ["O", 0.614, 0.6269, 0.9792], ["Sc", 0.5126, 0.1493, 0.8695], ["Sc", 0.613, 0.8355, 0.7316], ["O", 0.2525, 0.3092, 0.6539], ["O", 0.8859, 0.9002, 0.983], ["Sc", 0.2603, 0.4599, 0.8948], ["O", 0.3721, 0.5878, 0.6195], ["O", 0.9216, 0.0607, 0.6952], ["Sc", 0.9415, 0.7911, 0.764], ["Sc", 0.3212, 0.2189, 0.7728], ["O", 0.2897, 0.8389, 0.5977], ["O", 0.8595, 0.6316, 0.864], ["Sc", 0.8697, 0.8775, 0.538], ["Al", 0.3222, 0.9225, 0.648], ["O", 0.8234, 0.4731, 0.685], ["Sc", 0.3238, 0.8756, 0.9143], ["O", 0.9257, 0.2504, 0.9533]]}, "definitions": "The barrier for holes is the channel's valence edge less the insulator's, and that for electrons is the insulator's conduction edge less the channel's. By our own rule, the glass's valence edge passes over one filled level for every 20 anions, which in oxides usually puts it 0.2 to 0.7 eV under the highest, and with nitrogen can put it further. Its conduction edge passes over up to as many empty levels that are spread over fewer than ten atoms.", "run_times": ["r²SCAN and HSE06 on the channel's crystal in our DFT code (8 atoms): 26 s on 16 vCPUs (Intel Xeon).", "melt, quench and vibrations of the glass with PET-MAD, 6 runs (110 atoms): 2,242 to 2,596 s each on 4 vCPUs (AMD EPYC).", "r²SCAN relaxation of the glass in our DFT code, 6 runs (110 atoms): 73 to 520 s each on 16 vCPUs (AMD EPYC, Intel Xeon).", "levels of the glass in our DFT code, once with HSE06 and twice with dielectric-dependent PBE0, 6 runs (110 atoms): 226 to 497 s each on 16 vCPUs (AMD EPYC, Intel Xeon).", "melt and quench of the insulator on the channel with PET-MAD, 10 runs (229 atoms): 603 to 1,257 s each on 16 vCPUs (AMD EPYC, Intel Xeon).", "r²SCAN relaxation of the stack in our DFT code, 10 runs (229 atoms): 97 to 356 s each on 16 vCPUs (AMD EPYC, Intel Xeon)."]}